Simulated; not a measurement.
{"formula": "WHBr6", "space_group": "P-1", "property": "refractive index and optical absorption", "method": {"name": "r²SCAN+U+rVV10 by independent particles, moved to HSE06's gap, without excitons, local fields, phonons or spin–orbit coupling", "program": "dft", "known_error": "We have no test on magnets, and in our tests on 54 other crystals with direct gaps over 1.2 eV, it missed the refractive index measured below the gap by 3% on average."}, "notes": ["In a magnet one shift for all transitions is crude, and those within an ion's own shell, which colour many such crystals, are missing. Local fields would lower the index and the absorption most for light polarised perpendicular to its chains. If p, d or f levels of W form a band edge, spin–orbit coupling mixes them, which can brighten a weak or forbidden transition, though not one that parity forbids, and can shrink the spread between polarisations.", "Spin–orbit coupling, which is left out, may change the gap and this spectrum.", "The onsets share the error of HSE06's gap. In our one test on a magnet of a 4d or 5d metal HSE06's gap was about 2 eV wider than the measured one, and in 44 magnetic insulators of 3d metals it missed by 0.7 eV on average.", "The remaining notes are on the crystal's structure and ground state.", "The magnetic orders were compared without spin–orbit coupling, which is strong on W, and can change which is lowest.", "r²SCAN+U+rVV10 can choose the wrong magnetic order, or give one to a crystal that really has none."], "caution": "The crystal's structure or ground state is in some doubt; see the notes after the results.", "values": {"refractive_index_at_long_wavelengths": 2.51, "electronic_permittivity": 6.3, "refractive_index_at_589_nm": 2.53, "refractive_index_at_589_nm_by_polarisation": {"at 69° from c": 2.35, "at 29° from c": 2.6, "at 25° from a": 2.64}, "birefringence_at_long_wavelengths": 0.528, "birefringence_at_589_nm": 0.292, "abbe_number": null, "onset_of_direct_absorption_at_1_per_μm_eV": 1.26, "onset_above_band_gap_eV": 0.22, "onset_of_direct_absorption_at_10_per_μm_eV": 1.69, "direct_absorption_at_589_nm_per_μm": 20, "efficiency_of_an_ideal_solar_cell_0.5_μm_thick_by_direct_absorption_percent": 25.7}, "structure": {"cell": {"a": 6.492, "b": 6.447, "c": 6.922, "alpha": 91.15, "beta": 115.12, "gamma": 119.69}, "sites": [["W", "1a", 0, 0, 0], ["H", "1d", 0.5, 0, 0], ["Br", "2i", 0.1424, 0.235, 0.7545], ["Br", "2i", 0.1649, 0.3923, 0.247], ["Br", "2i", 0.4779, 0.0745, 0.2251]], "relaxed_in": "r²SCAN+U+rVV10 (U = 3 eV on W)", "starting_structure": "a calculated one from the Alexandria database"}, "ground_state": {"method": "r²SCAN+U+rVV10", "program": "dft", "energy_above_hull_meV_per_atom": 23, "magnetic_order": "antiferromagnetic"}, "notes_on_the_results": {"notes": ["Every transition is moved up by 0.10 eV, which makes the least direct gap 1.18 eV, as in HSE06. The band gap in HSE06 is 1.04 eV, and without phonons nothing is absorbed between the two.", "The transition across r²SCAN+U+rVV10's least direct gap is forbidden or nearly so: its Kane energy 2|p|²/m is under 0.01 eV. No transition at that point up to 3.0 eV higher has a mean Kane energy of 1 eV.", "Some polarisation reaches 1 per μm at 1.22 eV, and at 1.50 eV all of them do, a spread of 0.28 eV. The first polarisation lies at 54° from b and the last at 35° from b, 88° apart.", "Up to 8 eV, the mean ε₂, smoothed by 0.1 eV, has peaks of 4.6 at 2.0 eV, 5.3 at 2.6 eV, 3.0 at 5.3 eV and 5.9 at 6.9 eV.", "Light of 589 nm lies above the direct gap, so the index there is the real part of a complex one, which we haven't tested and which can change fast with the wavelength. The mean index doesn't rise from 656 nm to 486, where it is 2.82 and 2.40, so it has no Abbe number.", "Sunlight (AM1.5G) offers 46.2 mA/cm² above the band gap of 1.04 eV, of which a film 500 nm thick on a mirror, with no reflection at its front, absorbs 37.7 by direct transitions. With only the radiative loss of a perfect absorber with that gap, a film's efficiency would be 25.7%.", "The remaining notes are on the crystal's structure and ground state.", "The gap in r²SCAN+U+rVV10 may be too narrow, but a U on Mo or W can also open a gap in a crystal that is really a metal."]}, "run_times": {"this_property": ["HSE06 single point with band energies, 2 runs (16 atoms, 18 k-points, bands at 8 k-points, spin-polarised): 31 to 56 s each on 16 vCPUs (Intel Xeon).", "PBEsol+U single point, 2 runs (16 atoms, 8 k-points, spin-polarised): 5 to 14 s each on 4 vCPUs (Intel Xeon).", "PBEsol+U search for the lowest filling of the orbitals (16 atoms, 8 k-points, spin-polarised, light settings): 90 s on 4 vCPUs (Intel Xeon).", "r²SCAN+U+rVV10 single point with independent-particle optics (16 atoms, 108 k-points, 54-point k-mesh for the optics, 145 bands, k·p interpolation between the k-points, spin-polarised): 54 s on 16 vCPUs (AMD EPYC).", "r²SCAN+U+rVV10 single point with independent-particle optics (16 atoms, 108 k-points, 1 k-point for the optics, 35 empty bands, spin-polarised): 55 s on 16 vCPUs (Intel Xeon).", "Together these used 60 vCPU-minutes."]}}